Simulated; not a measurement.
{"formula": "Rh3Pd2Ga3", "space_group": "Immm", "property": "Bader charges", "method": {"name": "r²SCAN, with Bader's analysis of the density", "program": "our DFT code", "known_error": "In our tests on over 100 crystals, our DFT code's and VASP's mean charges of an element differed by 0.01 e in the median, and by about 0.3 e at most, in perchlorates, where our DFT code's match a calculation with all the electrons."}, "notes": ["Sites are numbered by element in the order of the structure's list, and are given only where an element's atoms differ by 0.05 e or more.", "A Bader charge is not an oxidation state: in a salt it's usually smaller, and in an alloy it also counts how the atoms share the space.", "Our own script averages the atoms' charges, and gives any maximum of the density on a bond between two like atoms of a non-metal or metalloid to those atoms.", "Electrons between the atoms, as in an electride, count as an atom's unless the density has a maximum there."], "structure": {"cell": {"a": 2.993, "b": 4.318, "c": 17.304}, "sites": [["Rh", "2a", 0, 0, 0], ["Rh", "4j", 0.5, 0, 0.3816], ["Pd", "4i", 0, 0, 0.2362], ["Ga", "2c", 0.5, 0.5, 0], ["Ga", "4j", 0.5, 0, 0.1222]], "relaxed_in": "r²SCAN", "starting_structure": "a calculated one from the Alexandria database"}, "values": {"mean_charges_e": {"Rh": -0.53, "Pd": -0.24, "Ga": 0.69}, "charges_of_unlike_sites_e": {"Rh1": -0.62, "Rh2": -0.49}, "mean_basin_volumes_Å3": {"Rh": 16.3, "Pd": 15.3, "Ga": 10.8}}, "ground_state": {"method": "r²SCAN", "program": "our DFT code", "energy_above_hull_meV_per_atom": 44, "magnetic_order": "none"}, "run_times": {"this_property": ["Our DFT code, r²SCAN single point with Bader charges (8 atoms, 768 k-points): 38 s on 4 vCPUs (AMD EPYC)."]}}